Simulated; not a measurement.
{"formula": "Ca2Pt3O8", "space_group": "R-3m", "property": "shifts of the vibrations at Γ with pressure", "method": {"name": "harmonic modes at Γ, from force constants by perturbation theory in r²SCAN, in cells with 2% less and more volume, with the shape and atoms relaxed", "program": "The DFT code, with our own scripts for the modes and their slopes", "known_error": "In our tests on 14 insulators without moments, half of 62 measured slopes, all under 10 cm⁻¹ per GPa, were met within 0.4, and nine in ten within 1.1."}, "notes": ["A Grüneisen parameter is −d ln ν/d ln V, and a slope is that times the frequency over the bulk modulus, both at zero pressure and 0 K.", "In our tests, two codes' Grüneisen parameters differed by up to 0.15 for lines above 170 cm⁻¹, and mostly by up to 0.4 for those from 90 to 150, and none under 90 was compared. For a line near 90 cm⁻¹ that pressure softens fast, they were −5.9 and −4.4.", "Polar modes are taken at their transverse frequencies.", "The values leave out spin–orbit coupling.", "The remaining notes are on the crystal's structure and ground state.", "In our tests on compounds of Rh, Ir, Pd, Pt or Au with oxygen or a halogen, the gap in r²SCAN was typically 30 to 50% narrower than HSE06's, which may itself be too wide."], "caution": "The crystal's structure or ground state is in some doubt; see the notes after the results.", "values": {"highest_mode_slope_cm-1_per_GPa": 5.1, "highest_mode_gruneisen_parameter": 1.07, "least_gruneisen_parameter_of_modes_from_50_cm-1": -0.4, "modes": [{"frequency_cm-1": 131, "symmetry": "A1u", "allowed_in": "neither Raman nor infrared", "gruneisen_parameter": -0.4, "slope_cm-1_per_GPa": -0.4, "kinetic_energy_and_motion": "Pt 88%"}, {"frequency_cm-1": 154, "symmetry": "Eu", "allowed_in": "infrared", "gruneisen_parameter": 0.2, "slope_cm-1_per_GPa": 0.3, "kinetic_energy_and_motion": "Pt 86%"}, {"frequency_cm-1": 194, "symmetry": "Eu", "allowed_in": "infrared", "gruneisen_parameter": 0.77, "slope_cm-1_per_GPa": 1.1, "kinetic_energy_and_motion": "Ca 60%, Pt 33%"}, {"frequency_cm-1": 207, "symmetry": "A1g", "allowed_in": "Raman", "gruneisen_parameter": 1.37, "slope_cm-1_per_GPa": 2.2, "kinetic_energy_and_motion": "Ca 94%"}, {"frequency_cm-1": 234, "symmetry": "A2u", "allowed_in": "infrared", "gruneisen_parameter": 2.01, "slope_cm-1_per_GPa": 3.6, "kinetic_energy_and_motion": "Ca 75%, Pt 23%"}, {"frequency_cm-1": 253, "symmetry": "Eu", "allowed_in": "infrared", "gruneisen_parameter": 1.02, "slope_cm-1_per_GPa": 2.0, "kinetic_energy_and_motion": "Pt 80%, Ca 19%"}, {"frequency_cm-1": 253, "symmetry": "Eg", "allowed_in": "Raman", "gruneisen_parameter": 1.36, "slope_cm-1_per_GPa": 2.6, "kinetic_energy_and_motion": "Ca 98%"}, {"frequency_cm-1": 271, "symmetry": "Eg", "allowed_in": "Raman", "gruneisen_parameter": 1.33, "slope_cm-1_per_GPa": 2.8, "kinetic_energy_and_motion": "O 100%"}, {"frequency_cm-1": 302, "symmetry": "A2u", "allowed_in": "infrared", "gruneisen_parameter": 0.91, "slope_cm-1_per_GPa": 2.1, "kinetic_energy_and_motion": "Pt 81%"}, {"frequency_cm-1": 390, "symmetry": "Eu", "allowed_in": "infrared", "gruneisen_parameter": 1.1, "slope_cm-1_per_GPa": 3.3, "kinetic_energy_and_motion": "O 93%"}, {"frequency_cm-1": 391, "symmetry": "A1g", "allowed_in": "Raman", "gruneisen_parameter": 1.1, "slope_cm-1_per_GPa": 3.3, "kinetic_energy_and_motion": "O 94%"}, {"frequency_cm-1": 438, "symmetry": "A2u", "allowed_in": "infrared", "gruneisen_parameter": 0.66, "slope_cm-1_per_GPa": 2.2, "kinetic_energy_and_motion": "O 90%"}, {"frequency_cm-1": 469, "symmetry": "A1g", "allowed_in": "Raman", "gruneisen_parameter": 0.66, "slope_cm-1_per_GPa": 2.4, "kinetic_energy_and_motion": "O 100%; stretches Pt–O"}, {"frequency_cm-1": 493, "symmetry": "A1u", "allowed_in": "neither Raman nor infrared", "gruneisen_parameter": 1.38, "slope_cm-1_per_GPa": 5.2, "kinetic_energy_and_motion": "O 88%; stretches Pt–O"}, {"frequency_cm-1": 503, "symmetry": "Eu", "allowed_in": "infrared", "gruneisen_parameter": 1.11, "slope_cm-1_per_GPa": 4.3, "kinetic_energy_and_motion": "O 91%; stretches Pt–O"}, {"frequency_cm-1": 528, "symmetry": "Eg", "allowed_in": "Raman", "gruneisen_parameter": 0.67, "slope_cm-1_per_GPa": 2.7, "kinetic_energy_and_motion": "O 100%; stretches Pt–O"}, {"frequency_cm-1": 537, "symmetry": "Eu", "allowed_in": "infrared", "gruneisen_parameter": 0.48, "slope_cm-1_per_GPa": 2.0, "kinetic_energy_and_motion": "O 89%; stretches Pt–O"}, {"frequency_cm-1": 546, "symmetry": "A2g", "allowed_in": "neither Raman nor infrared", "gruneisen_parameter": 1.17, "slope_cm-1_per_GPa": 4.9, "kinetic_energy_and_motion": "O 100%; stretches Pt–O"}, {"frequency_cm-1": 558, "symmetry": "Eg", "allowed_in": "Raman", "gruneisen_parameter": 1.07, "slope_cm-1_per_GPa": 4.6, "kinetic_energy_and_motion": "O 100%; stretches Pt–O"}, {"frequency_cm-1": 578, "symmetry": "A2u", "allowed_in": "infrared", "gruneisen_parameter": 0.21, "slope_cm-1_per_GPa": 1.0, "kinetic_energy_and_motion": "O 93%; stretches Pt–O"}, {"frequency_cm-1": 589, "symmetry": "Eu", "allowed_in": "infrared", "gruneisen_parameter": 1.21, "slope_cm-1_per_GPa": 5.5, "kinetic_energy_and_motion": "O 92%; stretches Pt–O"}, {"frequency_cm-1": 594, "symmetry": "Eg", "allowed_in": "Raman", "gruneisen_parameter": 1.19, "slope_cm-1_per_GPa": 5.4, "kinetic_energy_and_motion": "O 98%; stretches Pt–O"}, {"frequency_cm-1": 596, "symmetry": "A2u", "allowed_in": "infrared", "gruneisen_parameter": 1.06, "slope_cm-1_per_GPa": 4.9, "kinetic_energy_and_motion": "O 95%; stretches Pt–O"}, {"frequency_cm-1": 623, "symmetry": "A1g", "allowed_in": "Raman", "gruneisen_parameter": 1.07, "slope_cm-1_per_GPa": 5.1, "kinetic_energy_and_motion": "O 99%; stretches Pt–O"}], "bulk_modulus_GPa": 130, "percent_change_of_axes_for_1_percent_of_volume": {"a": 0.23, "c": 0.54}}, "structure": {"cell": {"a": 6.223, "c": 15.366}, "sites": [["Ca", "6c", 0, 0, 0.3548], ["Pt", "9d", 0.5, 0, 0.5], ["O", "6c", 0, 0, 0.1045], ["O", "18h", 0.149, 0.851, 0.2377]], "relaxed_in": "r²SCAN", "starting_structure": "a measured one from the Crystallography Open Database"}, "ground_state": {"method": "r²SCAN", "program": "dft", "energy_above_hull_meV_per_atom": 0, "magnetic_order": "none"}, "notes_on_the_results": {"notes": ["A separate calculation of its harmonic spectrum, by frozen waves, found no imaginary mode at its own wavevectors.", "The remaining notes are on the crystal's structure and ground state.", "Learned potentials relaxed some other structures of this formula and put them higher, and DFT didn't calculate them, so one may still be lower."]}, "run_times": {"this_property": ["r²SCAN relaxation in a fixed cell, 5 runs (13 atoms, 6×6×6 k-mesh): from 5 s (1 step) to 9 s (4 steps) on 16 vCPUs (AMD EPYC), summing to 35 s.", "r²SCAN DFPT Γ-point phonons with their ground state, 3 runs (13 atoms, 108 k-points): 21 to 24 s each on 16 vCPUs (AMD EPYC), summing to 67 s.", "Together these used 27 vCPU-minutes."]}}